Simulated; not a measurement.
{"formula": "Mn5Cr4O12", "space_group": "P-1", "property": "relaxed structure and formation energy", "method": {"name": "r²SCAN+U (U = 1.7 eV on Mn and 1 eV on Cr)", "program": "dft", "known_error": "On oxides and halides with a U in our tests, it missed measured formation enthalpies by 0.03 eV per atom and volumes by 1% on average. Its competing phases and elements may have used any of our builds. Put on one zero, their energies agreed within 0.13 meV per atom in nine of ten, but about one magnetic run in fifty ended in another state."}, "notes": ["A learned potential took the relaxation's first steps, and DFT finished it. No distortion of lower symmetry was looked for, except any that an order of spins or orbitals brings, so the crystal may be unstable against one.", "The hull is built from a list of measured and predicted phases of these elements, in the same method. Most of those were relaxed by a learned potential and then loosely by DFT, which in a few left the potential's cell as it was.", "The energies of the metals with a U, and of O₂, F₂ and Cl₂, each have a shift that is fitted to measured formation enthalpies.", "A label such as Mn1 counts that element's sites, in the structure's order.", "The formation energy is relative to Mn's fitted energy, Cr's fitted energy and O₂'s fitted energy.", "In our tests on oxides, the gap in r²SCAN with a U missed measured ones by 0.5 eV on average, and was about as often too wide as too narrow.", "r²SCAN+U can choose the wrong magnetic order, or give one to a crystal that really has none."], "caution": "Some of these results are doubtful; see the notes after them.", "values": {"formation_energy_eV_per_atom": -2.232, "energy_above_hull_meV_per_atom": 13, "band_gap_eV": 0.91, "density_g_per_cm3": 4.9, "volume_Å3_per_atom": 10.89, "magnetic_order": "ferrimagnetic", "kind_of_order_is_decided_in_this_method": false, "net_moment_μB_per_formula_unit": 4.0, "dimensions_of_bonding": 3, "is_polar": false, "nearest_neighbours_Å": {"Mn–O": 1.91, "Cr–O": 1.98}, "neighbours": {"Mn1": "6 O (2 at 1.95, 2 at 1.96 and 2 at 2.20 Å) [MnO₆ octahedron, uneven bonds, angles 81 to 99°]", "Mn2 and Mn5": "6 O at 1.91 to 2.20 Å [MnO₆ octahedron, uneven bonds, angles 80 to 101°]", "Mn3, Mn4 and Mn6": "4 O at 1.99 to 2.07 Å [MnO₄ tetrahedron, angles 106 to 113°]", "Cr1, Cr2, Cr3, Cr4 and Cr5": "6 O at 1.98 to 2.03 Å [CrO₆ octahedron, angles 81 to 99°]", "O1": "3 Mn (1 at 1.98, 1 at 1.99 and 1 at 2.07 Å) and 1 Cr at 2.02 Å", "O2, O3, O4, O5, O8, O9, O10 and O12": "2 Mn at 1.94 to 2.20 Å and 2 Cr at 1.98 to 2.03 Å", "O6 and O11": "3 Cr at 1.99 to 2.02 Å and 1 Mn at 2.05 Å", "O7": "3 Mn (1 at 1.91, 1 at 2.03 and 1 at 2.20 Å) and 1 Cr at 1.99 Å"}, "shortest_distances_of_other_pairs_Å": {"Mn–Cr": 2.95, "Cr–Cr": 2.97, "Mn–Mn": 3.01}, "lowest_mixture_of_other_formulas": [{"formula": "MnCr2O4", "space_group": "Fd-3m", "share_of_atoms": 0.667, "formation_energy_eV_per_atom": -2.337, "structure_is_from": "the Materials Project"}, {"formula": "Mn3O4", "space_group": "I4_1/amd", "share_of_atoms": 0.333, "formation_energy_eV_per_atom": -2.061}], "energy_above_that_mixture_meV_per_atom": 13}, "structure": {"cell": {"a": 6.07, "b": 8.381, "c": 10.346, "alpha": 112.94, "beta": 107.53, "gamma": 90.38}, "sites": [["Mn", "1a", 0, 0, 0], ["Mn", "1g", 0, 0.5, 0.5], ["Mn", "2i", 0.0862, 0.9564, 0.6618], ["Mn", "2i", 0.2523, 0.3742, 0.0059], ["Mn", "2i", 0.343, 0.3354, 0.6707], ["Mn", "2i", 0.4076, 0.2921, 0.329], ["Cr", "1d", 0.5, 0, 0], ["Cr", "1f", 0.5, 0, 0.5], ["Cr", "2i", 0.161, 0.6687, 0.3331], ["Cr", "2i", 0.1743, 0.6663, 0.8356], ["Cr", "2i", 0.3299, 0.8346, 0.167], ["O", "2i", 0.0214, 0.2776, 0.5247], ["O", "2i", 0.0274, 0.767, 0.9968], ["O", "2i", 0.127, 0.4303, 0.3378], ["O", "2i", 0.1452, 0.4254, 0.8255], ["O", "2i", 0.1936, 0.9049, 0.8417], ["O", "2i", 0.1927, 0.9066, 0.3327], ["O", "2i", 0.332, 0.5691, 0.6845], ["O", "2i", 0.3173, 0.0609, 0.142], ["O", "2i", 0.3379, 0.6084, 0.1892], ["O", "2i", 0.3643, 0.1011, 0.6645], ["O", "2i", 0.4723, 0.7642, 0.0061], ["O", "2i", 0.4698, 0.7598, 0.4911]], "relaxed_in": "r²SCAN+U (U = 1.7 eV on Mn and 1 eV on Cr)", "before_relaxation": {"source": "a calculated one from the Materials Project", "space_group": "P-1", "cell": {"a": 6.172, "b": 8.525, "c": 10.594, "alpha": 113.59, "beta": 106.88, "gamma": 90.19}, "sites": [["Mn", "1a", 0, 0, 0], ["Mn", "1g", 0, 0.5, 0.5], ["Mn", "2i", 0.0843, 0.9585, 0.6665], ["Mn", "2i", 0.2498, 0.3745, 0.001], ["Mn", "2i", 0.3375, 0.3352, 0.6697], ["Mn", "2i", 0.4143, 0.2916, 0.3326], ["Cr", "1d", 0.5, 0, 0], ["Cr", "1f", 0.5, 0, 0.5], ["Cr", "2i", 0.1655, 0.6666, 0.3328], ["Cr", "2i", 0.1699, 0.6662, 0.834], ["Cr", "2i", 0.3324, 0.8342, 0.1665], ["O", "2i", 0.0068, 0.2741, 0.5183], ["O", "2i", 0.0279, 0.7693, 0.9996], ["O", "2i", 0.1319, 0.4275, 0.3352], ["O", "2i", 0.1437, 0.4236, 0.8206], ["O", "2i", 0.1882, 0.9103, 0.8471], ["O", "2i", 0.1965, 0.9057, 0.3335], ["O", "2i", 0.3245, 0.5673, 0.6787], ["O", "2i", 0.3311, 0.0618, 0.1488], ["O", "2i", 0.3346, 0.6058, 0.1847], ["O", "2i", 0.362, 0.1015, 0.6664], ["O", "2i", 0.4697, 0.7619, 0.0018], ["O", "2i", 0.4766, 0.757, 0.4868]]}}, "notes_on_the_results": {"notes": ["Through its 4 to 6 O, each Mn shares edges with 0 to 2 Mn and 0 to 6 Cr, and corners with 3 to 6 Mn (Mn–O–Mn 115 to 124°) and 0 to 9 Cr. Through their 6 O, Cr1, Cr2 and Cr5 each share edges with 2 Mn and 4 Cr, and corners with 6 Mn. Through their 6 O, Cr3 and Cr4 each share edges with 3 Mn and 3 Cr, and corners with 6 Mn.", "The magnetic order is undecided, since the lowest states are too close to rank with confidence.", "Occupations of the d shells' natural orbitals, out of 1 for each spin, with U = 1 eV on Cr and 1.7 eV on Mn: Mn1, majority 1.00 × 2, 0.99, 0.98, 0.47 and minority 0.24, 0.17, 0.08, 0.06 × 2; Mn2, majority 1.00 × 3, 0.99, 0.45 and minority 0.25, 0.16, 0.08, 0.07, 0.06; Mn3, majority 1.00, 0.99 × 3, 0.98 and minority 0.09, 0.08, 0.07, 0.04, 0.03; Mn4, majority 1.00, 0.99 × 2, 0.98 × 2 and minority 0.08, 0.07 × 2, 0.04, 0.03. Other sites are left out.", "The electrons with a U may settle in several states, and this is the lowest that a search found in this cell.", "Whether the band gap is direct is left open, since the calculated cell is nearly 3 copies of a smaller one, whose bands it folds together."]}, "run_times": {"relaxation_and_ground_state": ["The learned potential PET-OMat, first guess at the structure, which DFT may not use (42 atoms): 19 s on 4 vCPUs (AMD EPYC).", "r²SCAN+U single point, 49 runs (spin-polarised): from 35 s (42 atoms, 12 k-points, light settings) to 5.1 min (42 atoms, 36 k-points, light settings) on 4 vCPUs, summing to 1.7 h.", "r²SCAN+U single point, 38 runs (42 atoms, spin-polarised): from 18 s (36 k-points, light settings) to 1.9 min (96 k-points) on 16 vCPUs, summing to 22 min.", "r²SCAN+U single point, 14 runs (42 atoms, 36 k-points, spin-polarised, light settings): 4 to 5 s each on one H100 GPU, summing to 64 s.", "r²SCAN+U search for the lowest filling of the orbitals, 2 runs (42 atoms, 8 k-points, spin-polarised, light settings): 75 s to 1.9 min each on 4 vCPUs (AMD EPYC 9R45).", "r²SCAN+U relaxation, 2 runs (42 atoms, 45 k-points, spin-polarised): 64 s (9 steps) and 2.1 min (6 steps) on 16 vCPUs (AMD EPYC).", "r²SCAN+U single point with band energies, 3 runs (42 atoms, 96 k-points, spin-polarised): from 75 s (bands at 15 k-points) to 4.8 min (bands at 189 k-points) on 16 vCPUs (AMD EPYC), summing to 8.4 min.", "Together these used 16 vCPU-hours and 64 s of an H100."]}}